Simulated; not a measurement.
{"formula": "KPO2NH", "space_group": "R-3", "property": "electronic permittivity and Born charges", "method": {"name": "HSE06 perturbation theory, with the ions held, on the structure from r²SCAN", "program": "dft", "known_error": "In our tests of HSE06 on 19 crystals without moments, the electronic permittivity was typically 2% from the measured one, and at worst 35% too low, but no tested crystal was molecular or hydrogen-bonded."}, "notes": ["The indices and the reflectance, at normal incidence, hold well below the gap and above the vibrations, and the polarisability is by Clausius and Mossotti's relation. A single permittivity is a mean over directions, and the single index and the reflectance follow from the mean electronic permittivity. The principal indices are listed lowest first, and the birefringence is their spread.", "Tensors have x along a and y in the plane of a and b, and a Born tensor is that of the atom at its site's listed position, with a row for each direction of the field. An element's sites are numbered in the structure's order.", "The structure's stability wasn't tested in HSE06.", "The remaining notes are on the crystal's structure and ground state.", "The gap in r²SCAN is typically 20 to 30% too narrow, by our tests."], "structure": {"cell": {"a": 12.641, "c": 10.174}, "sites": [["K", "18f", 0.0376, 0.2636, 0.0902], ["P", "18f", 0.0229, 0.1472, 0.6976], ["O", "18f", 0.029, 0.1749, 0.8411], ["O", "18f", 0.0392, 0.2437, 0.6], ["N", "18f", 0.0211, 0.1332, 0.3379], ["H", "18f", 0.0284, 0.1696, 0.43]], "relaxed_in": "r²SCAN", "starting_structure": "a calculated one from the Materials Project"}, "values": {"electronic_permittivity": 2.41, "refractive_index": 1.55, "principal_refractive_indices": [1.546, 1.546, 1.564], "birefringence": 0.018, "reflectance_below_the_gap": 0.047, "electronic_polarisability_Å3_per_formula_unit": 5.97, "electronic_permittivity_tensor": [[2.39, 0, 0], [0, 2.39, 0], [0, 0, 2.45]], "born_charges_e": [{"site": "K", "mean": 1.24, "tensor": [[1.19, -0.01, 0.09], [0, 1.32, -0.01], [0.07, -0.05, 1.22]]}, {"site": "P", "mean": 2.91, "tensor": [[2.77, -0.09, -0.19], [-0.1, 3.0, 0.42], [-0.01, 0, 2.97]]}, {"site": "O1", "mean": -1.46, "tensor": [[-1.18, 0.02, 0.2], [0, -1.2, -0.53], [0.09, -0.29, -1.99]]}, {"site": "O2", "mean": -1.52, "tensor": [[-1.15, 0.26, -0.11], [0.27, -1.74, 0.28], [-0.1, 0.23, -1.67]]}, {"site": "N", "mean": -1.6, "tensor": [[-2.05, -0.26, 0.02], [-0.24, -1.46, -0.06], [0.07, -0.18, -1.3]]}, {"site": "H", "mean": 0.43, "tensor": [[0.16, -0.09, -0.06], [-0.1, 0.36, 0.17], [-0.09, 0.23, 0.77]]}]}, "ground_state": {"method": "r²SCAN", "program": "dft", "energy_above_hull_meV_per_atom": 0, "magnetic_order": "none"}, "run_times": {"this_property": ["HSE06 single point (36 atoms, 2×2×2 k-mesh): 20 s on 16 vCPUs (Intel Xeon).", "HSE06 DFPT permittivity and Born charges with their ground state (36 atoms, 2×2×2 k-mesh, further k-points of its own for the field's response): 37 s on 16 vCPUs (AMD EPYC).", "Together these used 15 vCPU-minutes."]}}